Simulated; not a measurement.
{"formula": "Y5Ag2In4", "space_group": "Pbam", "property": "electric field gradients and quadrupole couplings", "method": {"name": "r²SCAN", "program": "dft", "known_error": "In our tests on 74 crystals, none a known magnet or with a U, 83 quadrupole couplings lay typically 10% from the measured ones, but small ones can be far off, and in four salts with nearly degenerate d orbitals Fe's Mössbauer splittings were mostly 1.6 to 3 times too large."}, "notes": ["The gradients are for atoms at rest. Vzz is the tensor's principal value of largest size. A coupling is the size of eQVzz/h, for the isotope's tabulated quadrupole moment Q (Stone, IAEA, INDC(NDS)-0833, 2021). A site's number counts its element's sites in the structure's order.", "Spin–orbit coupling is left out, which can move the gradients at and beside In. In our tests it moved some heavy elements' by next to nothing, and Bi's in Bi₂Se₃ by over half.", "The gradients are those of the magnetic state, whose order, uneven filling of the orbitals or slight distortion can give a site a gradient or an asymmetry that the structure's symmetry forbids. Where it makes a site's atoms differ, the largest is given. An NQR line leaves out the hyperfine field of that order, which would split it."], "caution": "Some of these results are doubtful; see the notes after them.", "values": {"sites": {"Y1": {"Vzz_1e21_V_per_m2": 1.79, "asymmetry": 0.22}, "Y2": {"Vzz_1e21_V_per_m2": -2.16, "asymmetry": 0.92}, "Y3": {"Vzz_1e21_V_per_m2": 4.91, "asymmetry": 0.62}, "Ag": {"Vzz_1e21_V_per_m2": 5.01, "asymmetry": 0.68}, "In1": {"Vzz_1e21_V_per_m2": -9.63, "asymmetry": 0.23, "Vzz_axis": "at 12° to its shortest bond (to Ag)", "isotope": "115In", "quadrupole_coupling_size_MHz": 180, "highest_NQR_line_MHz": 29.8}, "In2": {"Vzz_1e21_V_per_m2": -7.31, "asymmetry": 0.58, "Vzz_axis": "at 15° to its shortest bond (to Ag)", "isotope": "115In", "quadrupole_coupling_size_MHz": 136, "highest_NQR_line_MHz": 22.1}}}, "structure": {"cell": {"a": 8.191, "b": 18.333, "c": 3.688}, "sites": [["Y", "2a", 0, 0, 0], ["Y", "4g", 0.1206, 0.422, 0], ["Y", "4g", 0.2285, 0.2135, 0], ["Ag", "4h", 0.0212, 0.3034, 0.5], ["In", "4h", 0.0897, 0.8497, 0.5], ["In", "4h", 0.2095, 0.5676, 0.5]], "relaxed_in": "r²SCAN", "starting_structure": "a guess, made by putting other elements into another crystal's structure, and relaxing or resizing it with learned potentials"}, "ground_state": {"method": "r²SCAN", "program": "dft", "energy_above_hull_meV_per_atom": 6, "magnetic_order": "ferromagnetic", "kind_of_order_is_decided_in_this_method": false}, "notes_on_the_results": {"notes": ["By Löwdin's projections, In1's p orbital along the axis of Vzz holds 0.95 electrons, and the two across it 0.78 each on average; In2's p orbital along the axis of Vzz holds 0.94 electrons, and the two across it 0.79 each on average. These counts move charge from anions to cations, so they compare only between sites with like neighbours, and to about 0.03 electron. In our tests an imbalance of under 0.2 electron followed the gradient poorly.", "At Y1, Y2, Y3 and Ag, a coarser mesh of k-points may change the gradient by up to a quarter, or by 0.04 × 10²¹ V/m² where it is small.", "Where the asymmetry is near 1, Vzz's sign and axis say little.", "The remaining notes are on the crystal's structure and ground state.", "The magnetic order is undecided, since the lowest states are too close to rank with confidence. DFT often gives a metal weak moments that the real one lacks, so this one's may not be real."]}, "run_times": {"this_property": ["r²SCAN single point with electric field gradients, 2 runs (22 atoms, spin-polarised): 1.9 min (180 k-points) and 3.9 min (378 k-points) on 16 vCPUs.", "r²SCAN single point (22 atoms, 180 k-points, spin-polarised): 1.9 min on 16 vCPUs (AMD EPYC).", "Together these used 2.1 vCPU-hours."]}}